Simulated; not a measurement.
{"formula": "Ag2PbZrF8", "space_group": "Pmmm", "property": "effective masses", "method": {"name": "r²SCAN without spin–orbit coupling or phonons, as the bare bands' conductivity masses, averaged over each edge's carriers at 300 K", "program": "The DFT code and BoltzTraP2 26.3.1"}, "notes": ["A carrier's mass is the harmonic mean over directions.", "The distance to the next band is the least at one k-point, among the states within 0.1 eV of the edge.", "Spin–orbit coupling on its heavy atoms can change the masses markedly.", "Values are capped at 50 mₑ. A heavier mass is only rough, and the interpolation's noise can make it far too light.", "Coordinates of k are in the reciprocal axes of the conventional cell.", "The remaining notes are on the crystal's structure and ground state.", "r²SCAN puts Cu's and Ag's filled d levels too high, so such a compound's gap is typically 1 to 2 eV too narrow, and can close.", "With spin–orbit coupling a gap in r²SCAN is usually too narrow, so it needn't be nearer the real one than the gap without."], "caution": "Some of these results are doubtful; see the notes after them.", "structure": {"cell": {"a": 3.824, "b": 5.869, "c": 7.931}, "sites": [["Ag", "2q", 0, 0, 0.2468], ["Pb", "1f", 0.5, 0.5, 0], ["Zr", "1h", 0.5, 0.5, 0.5], ["F", "2m", 0, 0.2428, 0], ["F", "2n", 0, 0.3042, 0.5], ["F", "4v", 0.5, 0.2829, 0.2949]], "relaxed_in": "r²SCAN", "starting_structure": "a calculated one from the Alexandria database"}, "values": {"electron_mass_mₑ": 1.6, "electron_masses_by_direction_mₑ": {"along a": 1.4, "along c": 1.6, "along b": 2.0}, "electron_density_of_states_mass_mₑ": 1.6, "effective_density_of_conduction_states_at_300_K_per_cm3": 5.2e+19, "conduction_bottom_at": "Γ", "distance_to_the_next_conduction_band_eV": 0.3, "hole_mass_mₑ": 19, "hole_masses_by_direction_mₑ": {"along b": 7.6, "along c": "over 50", "along a": "over 50"}, "hole_density_of_states_mass_mₑ": 19, "effective_density_of_valence_states_at_300_K_per_cm3": 2.1e+21, "valence_top_at": "zone-boundary point k = (0.5, 0, 0.5)", "distance_to_the_next_valence_band_eV": 0.19}, "ground_state": {"method": "r²SCAN", "program": "dft", "energy_above_hull_meV_per_atom": 60, "magnetic_order": "none"}, "notes_on_the_results": {"notes": ["Holes, whose edge lies at the zone-boundary point k = (0.5, 0, 0.5): 7.62 mₑ along b, 65 along c and 69 along a, with a harmonic mean of 18.6. Their density-of-states mass, with all bands and valleys, is 19.2 mₑ. At the edge's own wavevector, the next band lies 0.31 eV lower. Among the states within 0.1 eV of the edge, that vertical distance falls to about 0.19 eV.", "With spin–orbit coupling the conduction bottom is at the zone-boundary point k = (0, 0.5, 0.5), so the electrons' masses may differ from these."], "on_the_method": {"known_error": "We have no test on bands as narrow as its holes', whose masses depend strongly on the functional, and whose real carriers often hop as small polarons."}}, "run_times": {"this_property": ["r²SCAN single point with band energies (12 atoms, 48 k-points, bands at 69 k-points): 20 s on 4 vCPUs (Intel Xeon).", "r²SCAN single point with band energies, 4 runs (12 atoms, 48 k-points): from 7 s (bands at 218 k-points) to 20 s (bands at 320 k-points) on 16 vCPUs (Intel Xeon), summing to 53 s.", "BoltzTraP2, band interpolation and Boltzmann transport (12 atoms, 9 bands, 488 irreducible k-points): 8 s on 4 vCPUs (Intel Xeon).", "Together these used 16 vCPU-minutes."]}}